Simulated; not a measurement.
{"formula": "PrMnSi", "space_group": "P4/nmm", "property": "surface energy and work function", "of": {"face": "(0 0 1)", "termination": "Pr, with Si at 1.00 Å beneath it as cut"}, "method": {"name": "r²SCAN on a slab", "program": "our DFT code", "known_error": "In our r²SCAN tests on four faces of Fe and Ni, work functions were 0.25 to 1.0 eV too low, and Fe's mean surface energy matched measurement; other magnets' are untested."}, "notes": ["The slab was started in the crystal's magnetic order, and no other was tried at the face.", "The surface stress is rough: in our test on one face of a metal, it went from 0.8 to 1.9 N/m with the mesh and the thickness.", "The moments are sizes, for each element's outermost atoms, however deep those lie. Each is within a sphere whose radius is about 0.4 of its atom's shortest bond, so a change in that bond at the face changes the value by that alone.", "The cut breaks 23.0 Pr–Pr (3.79 Å) and 11.5 Pr–Si (3.39 Å) bonds per nm², for the two new faces together.", "The slab is bare and stoichiometric. A learned potential (PET-OMat) chose its cut and starting positions, from which r²SCAN relaxed it. A reconstruction may have been missed, and no other thickness was tried.", "The remaining notes are on the crystal's structure and ground state.", "Pr is calculated as trivalent, with its 4f electrons held in the core, so their moment and levels are left out. Its PAW file is pslibrary's, regenerated with an added f projector that was set by agreement with VASP.", "r²SCAN can give a metal moments that are too large, or that the real one lacks, and can choose the wrong order.", "r²SCAN's large moments on Mn made several metals' volumes over 5% too large in our tests."], "values": {"surface_energy_J_per_m2": 0.77, "work_function_eV": 2.57, "tensile_surface_stress_averaged_over_directions_N_per_m": 1.7, "outer_atoms_move_out_from_slab_middle_A": {"Pr": -0.1}, "moment_within_spheres_of_topmost_atoms_μB": {"Mn": 3.57}, "their_moment_within_spheres_in_the_crystal_μB": {"Mn": 3.7}}, "structure": {"origin_choice": 2, "cell": {"a": 4.167, "c": 7.403}, "sites": [["Pr", "2c", 0.25, 0.25, 0.3392], ["Mn", "2a", 0.75, 0.25, 0], ["Si", "2c", 0.25, 0.25, 0.7965]], "relaxed_in": "r²SCAN", "starting_structure": "a calculated one from the Materials Project", "slab": {"atoms": 12, "thickness_A": 14.8, "surface_cell": {"a": 4.17, "b": 4.17, "gamma": 90.0}}}, "ground_state": {"method": "r²SCAN", "program": "our DFT code", "energy_above_hull_meV_per_atom": 0, "magnetic_order_without_4f_moments": "ferrimagnetic"}, "run_times": {"this_property": ["The learned potential PET-OMat, first guess at the structure, which DFT may not use (12 atoms): 8 s on 4 vCPUs (Intel Xeon).", "The learned potential PET-OMat, screening and relaxations of candidate slabs (at most 96 atoms, 12 faces): 2.1 min on 16 vCPUs (AMD EPYC).", "Our DFT code, r²SCAN relaxation in a fixed cell (12 atoms, 81 k-points, spin-polarised, cell with vacuum, 5 steps): 2.1 min on 4 vCPUs (Intel Xeon Platinum 8259CL).", "Our DFT code, r²SCAN single point (12 atoms, 169 k-points, spin-polarised, cell with vacuum): 37 s on 16 vCPUs (AMD EPYC).", "Our DFT code, r²SCAN single point (12 atoms, 845 k-points, spin-polarised): 75 s on 4 vCPUs (Intel Xeon 6975P-C).", "Together these used 57 vCPU-minutes."]}}